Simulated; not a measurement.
{"formula": "NaLa2(CO3)3F", "space_group": "P-6m2", "property": "elastic stiffness", "method": {"name": "r²SCAN, from the stresses under strains of about 1% with the atoms relaxed, at 0 K", "program": "dft", "known_error": "In our tests of r²SCAN on semiconductors and insulators without moments, the bulk modulus was typically 6% from the measured one (167 crystals), and the shear modulus 4%, mostly too high (57)."}, "notes": ["The constants are the independent ones, in Voigt's notation, with x along a and y in the plane of a and b.", "The first three moduli are a polycrystal's, as Hill's means of Reuss's and Voigt's bounds, and they give the sound speeds and the Debye temperature. The hydrostatic bulk modulus is a single crystal's, in the limit of zero pressure. The minimum conductivity is Cahill's estimate of what vibrations alone would carry in the same solid fully disordered, at high temperature, and isn't the crystal's.", "An elastically stable crystal can still have unstable vibrations.", "The remaining notes are on the crystal's structure and ground state.", "The gap in r²SCAN is typically 20 to 30% too narrow, by our tests."], "values": {"bulk_modulus_GPa": 97.8, "shear_modulus_GPa": 38.1, "young_modulus_GPa": 101, "poisson_ratio": 0.33, "elastically_stable": true, "elastic_constants_GPa": {"C11": 177, "C12": 85.7, "C13": 50.3, "C33": 161, "C44": 24.5}, "density_g_per_cm3": 4.26, "hydrostatic_bulk_modulus_GPa": 97.0, "bulk_modulus_bounds_GPa": [97.0, 98.6], "shear_modulus_bounds_GPa": [35.4, 40.8], "universal_anisotropy_index": 0.78, "bulk_over_shear_modulus": 2.57, "young_moduli_along_x_y_z_GPa": [131, 131, 141], "linear_compressibilities_along_x_y_z_per_TPa": [2.97, 2.97, 4.37], "longitudinal_sound_speed_km_per_s": 5.91, "transverse_sound_speed_km_per_s": 2.99, "mean_sound_speed_km_per_s": 3.35, "debye_temperature_K": 434, "minimum_lattice_thermal_conductivity_W_per_m_K": 1.2}, "structure": {"cell": {"a": 5.099, "c": 8.657}, "sites": [["Na", "1a", 0, 0, 0], ["La", "2h", "1/3", "2/3", 0.2749], ["C", "1b", 0, 0, 0.5], ["C", "2i", "2/3", "1/3", 0.1938], ["O", "3k", 0.1456, 0.8544, 0.5], ["O", "6n", 0.8119, 0.1881, 0.1964], ["F", "1c", "1/3", "2/3", 0]], "relaxed_in": "r²SCAN", "starting_structure": "a calculated one from the Open Quantum Materials Database"}, "ground_state": {"method": "r²SCAN", "program": "dft", "energy_above_hull_meV_per_atom": 0, "magnetic_order": "none"}, "run_times": {"this_property": ["r²SCAN relaxation in a fixed cell for the elastic constants, 4 runs (16 atoms, 144 k-points): from 9 s (1 step) to 26 s (5 steps) on 16 vCPUs (AMD EPYC), summing to 71 s.", "r²SCAN relaxation in a fixed cell for the elastic constants (16 atoms, 144 k-points, 4 steps): 31 s on 4 vCPUs (AMD EPYC).", "Together these used 21 vCPU-minutes."]}}